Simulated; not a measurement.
{"formula": "Na3PuCl8", "space_group": "P2", "property": "relaxed structure and formation energy", "method": {"name": "r²SCAN+rVV10", "program": "dft", "known_error": "On compounds of Pa to Cm in our tests, with or without rVV10, it missed over 50 measured formation enthalpies by 0.07 to 0.08 eV per atom and 147 volumes by 2.2% on average."}, "notes": ["A learned potential took the relaxation's first steps, and DFT finished it. No distortion of lower symmetry was looked for, except any that an order of spins or orbitals brings, so the crystal may be unstable against one.", "The hull is built from a list of measured and predicted phases of these elements, in the same method. Most of those were relaxed by a learned potential and then loosely by DFT, which in a few left the potential's cell as it was.", "In our tests the cohesive energies of Th to Cm missed by up to 1 eV per atom.", "The density takes Pu's mass number as 244.", "A label such as Na1 counts that element's sites, in the structure's order.", "The formation energy is relative to bcc Na, distorted δ-Pu (not its usual form, antiferromagnetic in r²SCAN+rVV10, unlike the real metal) and Cl₂ molecules.", "Our list of phases has no other structure of this formula, so none was compared.", "A partly filled 5f shell has several states in r²SCAN, and a calculation can end in one that is up to 0.1 eV per atom above the lowest, with another gap and another ranking of the magnetic orders. An order of the 5f electrons can distort a crystal far more here than it really does: in our tests it strained a cubic one by 3.5%.", "The moments on plutonium are the spins alone, without the orbital moment, which opposes the spin and is usually as large or larger. The real moments on plutonium, and their order, may be quite different, or they may vanish.", "Plutonium has no stable isotope, so this crystal is radioactive.", "Its gap is called direct or indirect in the zone of the magnetic cell, which is twice as large as the crystal's primitive cell and folds its bands. r²SCAN puts the filled 5f levels of plutonium too high and the empty ones too low, so the real gap may be much wider than r²SCAN's, as it was by 1.5 to 2 eV in our tests of three dioxides.", "r²SCAN+rVV10 can choose the wrong magnetic order, or give one to a crystal that really has none."], "structure": {"cell": {"a": 6.683, "b": 8.27, "c": 6.815, "beta": 116.67}, "sites": [["Na", "1a", 0, 0, 0], ["Na", "1b", 0, 0.2474, 0.5], ["Na", "1c", 0.5, 0.7452, 0], ["Pu", "1a", 0, 0.4971, 0], ["Cl", "2e", 0.2269, 0.4996, 0.7735], ["Cl", "2e", 0.2372, 0.2644, 0.2582], ["Cl", "2e", 0.2523, 0.7322, 0.2392], ["Cl", "2e", 0.3046, 0.0295, 0.8195]], "relaxed_in": "r²SCAN+rVV10", "before_relaxation": {"source": "a calculated one from the Alexandria database", "space_group": "C222", "cell": {"a": 7.419, "b": 12.044, "c": 8.425}, "sites": [["Na", "2a", 0, 0, 0], ["Na", "4k", 0.25, 0.25, 0.7711], ["Pu", "2d", 0, 0, 0.5], ["Cl", "4g", 0, 0.2245, 0], ["Cl", "4h", 0, 0.2123, 0.5], ["Cl", "8l", 0.2413, 0.007, 0.7166]]}}, "values": {"formation_energy_eV_per_atom": -1.89, "energy_above_hull_meV_per_atom": 97, "cohesive_energy_eV_per_atom": 3.36, "band_gap_eV": 0.94, "gap_is_direct": false, "least_direct_gap_eV": 0.96, "density_g_per_cm3": 2.94, "volume_Å3_per_atom": 28.05, "magnetic_order": "antiferromagnetic", "kind_of_order_is_decided_in_this_method": true, "net_moment_μB_per_formula_unit": 0.0, "dimensions_of_bonding": 3, "is_polar": true, "nearest_neighbours_Å": {"Pu–Cl": 2.6, "Cl–Cl": 2.67, "Na–Cl": 2.7}, "neighbours": {"Na1": "6 Cl (2 at 2.81 and 4 at 2.82 Å) [NaCl₆ octahedron, angles 76 to 103°]", "Na2": "6 Cl (2 at 2.75, 2 at 2.76 and 2 at 2.86 Å) [NaCl₆ octahedron, angles 81 to 102°]", "Na3": "6 Cl (4 at 2.70 and 2 at 2.80 Å) [NaCl₆ octahedron, angles 59 to 109°]", "Pu": "6 Cl (2 at 2.60 and 4 at 2.61 Å) [PuCl₆ octahedron, angles 84 to 96°]", "Cl1, Cl2 and Cl3": "1 Pu at 2.60 to 2.61 Å and 2 Na at 2.70 to 2.82 Å", "Cl4": "1 Cl at 2.67 Å and 3 Na (1 at 2.70, 1 at 2.82 and 1 at 2.86 Å)"}, "shortest_distances_of_other_pairs_Å": {"Na–Pu": 3.92, "Na–Na": 3.95}, "lowest_mixture_of_other_formulas": [{"formula": "NaCl", "space_group": "Fm-3m", "share_of_atoms": 0.5, "formation_energy_eV_per_atom": -2.147, "structure_is_from": "the Materials Project"}, {"formula": "PuCl4", "space_group": "C2/c", "share_of_atoms": 0.417, "formation_energy_eV_per_atom": -2.151, "structure_is_by_analogy": true}, {"formula": "Cl2", "space_group": "Cmce", "share_of_atoms": 0.083, "formation_energy_eV_per_atom": -0.207, "structure_is_from": "the Materials Project"}], "energy_above_that_mixture_meV_per_atom": 97}, "notes_on_the_results": {"notes": ["The crystal's relaxation began in space group C222 with 12 atoms in the primitive cell, and didn't keep that symmetry.", "Through its 6 Cl, Na1 shares edges with 4 Na and 2 Pu. Through their 6 Cl, Na2 and Na3 each share edges with 2 Na and 2 Pu, and corners with 4 Na (Na–Cl–Na 158 to 169°). Through its 6 Cl, Pu shares edges with 6 Na.", "Its bands and formation energy have no values with spin–orbit coupling, since the run with it ended with other moments than the run without, which may or may not be the coupling's doing. In r²SCAN+rVV10 their gaps are 0.75 eV with it and 0.94 eV without it, on their own k-mesh."]}, "run_times": {"relaxation_and_ground_state": ["The learned potential PET-OMat, first guess at the structure, which DFT may not use (12 atoms): 10 s on 4 vCPUs (AMD EPYC).", "r²SCAN+rVV10 single point, 4 runs (12 atoms, spin-polarised): from 32 s (60 k-points, light settings) to 56 s (36 k-points) on 4 vCPUs (AMD EPYC), summing to 2.8 min.", "r²SCAN+rVV10 single point, 9 runs (spin-polarised): from 24 s (24 atoms, 36 k-points, light settings) to 20 min (24 atoms, 144 k-points) on 16 vCPUs, summing to 33 min.", "r²SCAN+rVV10 relaxation, 5 runs (spin-polarised): from 2.8 min (24 atoms, 36 k-points, 4 steps) to 20 min (24 atoms, 144 k-points, 17 steps) on 16 vCPUs (AMD EPYC), summing to 36 min.", "r²SCAN+rVV10 single point with band energies, 3 runs (24 atoms, spin-polarised): from 65 s (24 k-points, bands at 12 k-points) to 2.5 min (144 k-points, bands at 78 k-points) on 16 vCPUs (AMD EPYC), summing to 5.9 min.", "r²SCAN+rVV10+SOC single point with band energies, 2 runs (24 atoms, 24 k-points): 4.6 min (bands at 12 k-points) and 25 min (with a search for the band edges over many further k-points) on 16 vCPUs (AMD EPYC).", "Together these used 28 vCPU-hours."]}}